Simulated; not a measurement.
{"material": "amorphous SiO₂/largely crystalline HfO₂ with an oxide layer of 75% Ca and 25% V", "family": "dipole layers between amorphous silica and largely crystalline hafnia", "design": {"dopant": "Ca", "codopant": "V", "share": 25}, "added_cations_1e14_per_cm2": {"Ca": 5.44, "V": 1.81}, "method": "Learned potentials made this structure. NEP89 quenched the two films, and PET-MAD relaxed them, and then, with every mass set to 25 u, melted the middle of the stack at 5000 K, held it at 3200 K for 4.5 ps, cooled it to 1400 K in 9 ps and then to 100 K, and relaxed it. r²SCAN at 500 eV (PAW, Γ point, dipole correction) then relaxed it for up to 12 steps, towards 0.12 eV/Å. Atoms tagged 0 stayed where the potentials put them, and those tagged 2 moved as one body. The undoped stacks' and crystalline oxides' values were calculated beforehand in the DFT code, with the same PAW files. A threshold shift is the vacuum step of a blank, which is the same stack with a layer of HfO₂, less this stack's.", "check_against_measurements": "This method missed its check: for six elements, differences between mean shifts were 0.32 V off, where 0.25 was allowed and predicting no change gives 0.44. That supports a large change's direction, and not its size. The other quantities are unchecked. No measured shift was compared for Ca. No measured shift was compared for V.", "limits": "There is no silicon channel, gate metal or fixed charge, and the layer was put at the interface by hand. The potentials have no explicit long-range electrostatics. PET-MAD's energies favour large dipoles more than r²SCAN's do, so it probably exaggerates differences between layers. The slab's free faces can set its gap. The melt's height is fixed by an assumed volume for each oxide, which the added thickness mostly repeats.", "note": "This is one small glass. Its step scatters from glass to glass by 0.6 to 1.2 V, depending on the layer, so only the mean of many is a prediction. A state's shares are as the DFT code divides it among the atoms, and another division would give other shares.", "zero_of_the_shifts": "The blank only adds HfO₂ to HfO₂, which should shift nothing, yet its vacuum step lies 0.26 ± 0.05 V from that of the stack with no layer, for an unknown cause. So the zero of these shifts is unsure by about that much, and those from the blank were mostly more negative than the measured ones.", "threshold_shift_of_all_cells_V": {"mean": -0.585, "standard_error": 0.078, "cells": 127, "mean_from_the_stack_with_no_layer": -0.326}, "r2SCAN": {"vacuum_step_hafnia_less_silica_eV": -0.37, "slab_gap_eV": 2.37, "highest_filled_state_shares": {"Si": 0.0, "O": 0.95, "Hf": 0.05, "V": 0.0, "Ca": 0.0}, "lowest_empty_state_shares": {"Si": 0.0, "O": 0.27, "Hf": 0.02, "V": 0.69, "Ca": 0.01}, "threshold_shift_V": -1.235, "largest_force_left_eV_per_angstrom": 0.088, "dopants": {"Ca": {"effective_coordination_number": 4.46, "oxygen_bond_angstrom": 2.316, "share_of_its_oxygens_on_Si": 0.44, "share_of_its_oxygens_on_Hf": 0.56}, "V": {"effective_coordination_number": 3.78, "oxygen_bond_angstrom": 1.706, "share_of_its_oxygens_on_Si": 0.12, "share_of_its_oxygens_on_Hf": 0.62}}, "Si_O_Si_bridges": 42, "oxygens_on_one_Si": 12, "O_O_bonds": 0}, "structure_from_the_learned_potentials": {"cell_angstrom": [10.5, 10.5, 29.0], "elements": "Si Si O O Si O O Si O Si Si Si O O O O Si Si O O O O Si O O O O O Si O Si O O O O O Si O Si O Si O O O O O O O O O Si O Si Si Si Si O Si O O O O O Si Si O O O O O O Si O Hf O Hf O O O O O O O O O Hf O Hf Hf O O O O O O Hf Hf O Hf Hf O O O O O O Hf Hf O Hf Hf Hf O O Hf O Hf O O Hf O Hf O O Hf Hf O Hf O O O O O O Hf O O O O Hf O Hf O O O V O O O O O Ca V O O O O O Ca Ca Ca Ca Ca", "tags": "0110000100011010001011010101101001010110101110000001011100011110110101012221211111212112122112121111211222211121222122222222121122211122112211111111111111111111111", "positions_angstrom": [[4.136, 7.156, 6.343], [7.036, 9.452, 12.341], [8.112, 2.463, 11.239], [8.192, 3.64, 8.661], [0.783, 10.255, 5.995], [3.46, 0.611, 9.027], [5.888, 6.121, 8.562], [4.141, 6.144, 11.718], [10.328, 5.417, 7.94], [1.398, 2.364, 6.489], [1.23, 7.497, 5.914], [6.568, 6.569, 13.644], [7.762, 8.986, 10.951], [1.045, 3.868, 6.065], [3.168, 2.61, 10.508], [9.166, 0.664, 8.86], [3.33, 0.616, 7.42], [4.938, 7.411, 8.958], [5.182, 6.237, 12.949], [4.761, 0.127, 6.88], [7.874, 0.043, 13.146], [4.898, 4.003, 15.801], [5.347, 4.935, 7.54], [3.066, 0.166, 11.657], [4.253, 4.158, 8.449], [5.5, 10.03, 12.284], [7.31, 9.97, 7.096], [1.207, 6.57, 9.952], [9.216, 8.2, 10.822], [4.71, 5.647, 6.224], [7.434, 3.439, 10.102], [0.608, 2.029, 7.87], [0.932, 1.259, 5.36], [1.154, 0.649, 10.048], [3.703, 7.352, 7.902], [4.399, 4.698, 11.068], [5.804, 9.42, 7.164], [5.904, 2.894, 9.961], [6.25, 3.904, 19.261], [8.168, 1.87, 6.714], [0.015, 1.5, 9.25], [9.794, 10.191, 6.591], [7.683, 0.401, 16.734], [4.288, 1.408, 13.801], [2.676, 6.236, 12.326], [0.265, 6.257, 5.471], [1.03, 7.616, 7.544], [5.348, 8.243, 6.096], [2.071, 10.156, 7.013], [5.714, 8.797, 8.668], [7.937, 3.423, 7.088], [10.367, 2.775, 10.226], [8.584, 0.428, 7.338], [2.694, 1.046, 10.351], [4.411, 3.558, 9.95], [8.54, 5.375, 11.969], [6.418, 3.913, 6.911], [10.377, 4.962, 6.378], [2.784, 7.264, 5.486], [4.403, 7.294, 10.525], [10.367, 9.026, 11.598], [7.547, 4.913, 10.779], [9.72, 5.787, 18.132], [0.256, 6.779, 8.709], [4.08, 0.021, 12.97], [9.117, 6.818, 11.709], [2.973, 2.084, 6.79], [9.486, 7.73, 9.274], [0.846, 8.879, 5.144], [9.774, 4.32, 12.214], [8.918, 4.305, 6.133], [9.67, 2.726, 11.701], [3.552, 0.394, 23.792], [10.172, 7.391, 22.329], [6.038, 2.142, 22.028], [8.573, 5.704, 19.761], [6.036, 5.641, 22.036], [1.959, 7.181, 19.731], [9.459, 2.25, 17.911], [6.684, 2.574, 18.422], [4.759, 7.164, 20.221], [1.969, 8.648, 17.12], [0.787, 9.14, 22.036], [7.426, 7.487, 19.775], [0.784, 5.642, 22.042], [0.684, 7.273, 18.305], [10.155, 9.136, 18.199], [2.259, 2.142, 23.42], [3.365, 5.354, 16.247], [8.801, 3.89, 23.797], [8.761, 2.147, 21.833], [5.164, 1.272, 16.482], [3.05, 2.976, 17.588], [3.514, 2.149, 21.836], [2.164, 4.036, 19.908], [10.172, 3.892, 22.325], [3.088, 2.287, 19.538], [7.38, 8.135, 17.356], [8.549, 2.114, 19.806], [5.766, 7.342, 18.562], [6.037, 9.141, 22.033], [6.665, 6.613, 15.276], [9.812, 3.801, 20.108], [3.513, 9.14, 21.84], [3.55, 3.891, 23.795], [8.759, 5.64, 21.84], [2.258, 5.64, 23.425], [3.739, 9.053, 15.927], [2.421, 3.92, 14.967], [8.785, 9.172, 19.728], [2.258, 9.14, 23.424], [1.103, 10.447, 17.385], [8.801, 0.394, 23.787], [8.799, 7.391, 23.799], [7.507, 9.14, 23.421], [9.906, 7.365, 20.164], [10.175, 0.392, 22.32], [6.359, 3.89, 23.846], [3.509, 5.64, 21.839], [7.509, 2.142, 23.417], [3.549, 7.39, 23.793], [4.925, 0.392, 22.322], [6.362, 0.393, 23.846], [1.109, 3.89, 23.852], [3.234, 5.741, 19.73], [7.507, 5.64, 23.423], [2.623, 0.446, 16.106], [5.806, 0.469, 18.184], [1.112, 0.392, 23.847], [1.109, 7.393, 23.856], [6.359, 7.392, 23.849], [6.784, 5.262, 18.434], [4.91, 9.1, 17.808], [9.752, 0.466, 20.246], [4.921, 3.891, 22.321], [8.761, 9.138, 21.838], [4.358, 5.961, 17.982], [3.683, 7.132, 15.528], [0.787, 2.143, 22.033], [4.922, 7.389, 22.323], [4.622, 0.948, 19.664], [3.606, 2.323, 15.755], [7.407, 0.167, 19.406], [1.774, 5.712, 17.44], [4.783, 3.925, 19.955], [8.895, 1.502, 16.45], [7.653, 5.394, 13.336], [1.663, 1.074, 18.881], [10.472, 1.882, 12.753], [10.305, 0.655, 15.869], [7.002, 8.04, 13.193], [6.486, 1.043, 14.624], [7.271, 8.352, 15.69], [5.873, 9.337, 15.318], [8.182, 2.618, 15.386], [3.416, 9.394, 13.904], [8.752, 8.764, 15.143], [7.39, 3.896, 20.395], [0.639, 3.901, 18.226], [1.7, 4.264, 12.889], [10.029, 10.304, 13.521], [1.909, 8.12, 11.249], [6.988, 4.452, 16.204]]}, "structure_after_r2SCAN": {"cell_angstrom": [10.5, 10.5, 29.0], "elements": "Si Si O O Si O O Si O Si Si Si O O O O Si Si O O O O Si O O O O O Si O Si O O O O O Si O Si O Si O O O O O O O O O Si O Si Si Si Si O Si O O O O O Si Si O O O O O O Si O Hf O Hf O O O O O O O O O Hf O Hf Hf O O O O O O Hf Hf O Hf Hf O O O O O O Hf Hf O Hf Hf Hf O O Hf O Hf O O Hf O Hf O O Hf Hf O Hf O O O O O O Hf O O O O Hf O Hf O O O V O O O O O Ca V O O O O O Ca Ca Ca Ca Ca", "tags": "0110000100011010001011010101101001010110101110000001011100011110110101012221211111212112122112121111211222211121222122222222121122211122112211111111111111111111111", "positions_angstrom": [[4.136, 7.156, 6.343], [7.104, 9.582, 12.157], [8.13, 2.558, 11.259], [8.192, 3.64, 8.661], [0.783, 10.255, 5.995], [3.46, 0.611, 9.027], [5.888, 6.121, 8.562], [4.162, 6.233, 11.743], [10.328, 5.417, 7.94], [1.398, 2.364, 6.489], [1.23, 7.497, 5.914], [6.623, 6.762, 13.602], [7.812, 9.07, 10.778], [1.045, 3.868, 6.065], [3.145, 2.665, 10.462], [9.166, 0.664, 8.86], [3.33, 0.616, 7.42], [4.938, 7.411, 8.958], [5.262, 6.311, 12.91], [4.761, 0.127, 6.88], [7.987, 0.168, 12.916], [5.108, 4.233, 15.461], [5.347, 4.935, 7.54], [3.074, 0.226, 11.597], [4.253, 4.158, 8.449], [5.585, 10.181, 12.043], [7.31, 9.97, 7.096], [1.195, 6.575, 9.963], [9.245, 8.264, 10.72], [4.71, 5.647, 6.224], [7.439, 3.514, 10.116], [0.608, 2.029, 7.87], [0.932, 1.259, 5.36], [1.136, 0.709, 10.047], [3.703, 7.352, 7.902], [4.301, 4.764, 11.086], [5.804, 9.42, 7.164], [5.9, 2.988, 10.019], [6.449, 4.152, 18.965], [8.168, 1.87, 6.714], [-0.008, 1.535, 9.247], [9.794, 10.191, 6.591], [7.914, 0.669, 16.38], [4.432, 1.581, 13.553], [2.708, 6.4, 12.352], [0.265, 6.257, 5.471], [1.03, 7.616, 7.544], [5.348, 8.243, 6.096], [2.071, 10.156, 7.013], [5.714, 8.797, 8.668], [7.937, 3.423, 7.088], [10.343, 2.85, 10.164], [8.584, 0.428, 7.338], [2.678, 1.106, 10.318], [4.397, 3.62, 9.972], [8.554, 5.486, 11.946], [6.418, 3.913, 6.911], [10.377, 4.962, 6.378], [2.784, 7.264, 5.486], [4.412, 7.338, 10.513], [10.419, 9.085, 11.456], [7.548, 4.996, 10.773], [9.91, 6.035, 17.796], [0.256, 6.779, 8.709], [4.206, 0.157, 12.808], [9.128, 6.919, 11.65], [2.973, 2.084, 6.79], [9.485, 7.737, 9.192], [0.846, 8.879, 5.144], [9.785, 4.427, 12.164], [8.918, 4.305, 6.133], [9.7, 2.836, 11.664], [3.74, 0.654, 23.461], [10.36, 7.652, 21.997], [6.226, 2.403, 21.697], [8.77, 5.937, 19.441], [6.224, 5.902, 21.704], [2.147, 7.455, 19.451], [9.635, 2.523, 17.565], [6.886, 2.838, 18.106], [4.934, 7.422, 19.89], [2.129, 8.88, 16.847], [0.975, 9.401, 21.705], [7.6, 7.695, 19.506], [0.972, 5.903, 21.71], [0.868, 7.524, 18.029], [10.35, 9.393, 17.903], [2.447, 2.403, 23.089], [3.582, 5.546, 16.002], [8.989, 4.151, 23.466], [8.949, 2.408, 21.502], [5.407, 1.55, 16.19], [3.31, 3.261, 17.323], [3.702, 2.41, 21.505], [2.344, 4.287, 19.63], [10.36, 4.152, 21.994], [3.281, 2.551, 19.276], [7.625, 8.575, 17.205], [8.742, 2.364, 19.486], [5.972, 7.561, 18.279], [6.225, 9.402, 21.702], [6.784, 6.905, 15.225], [9.998, 4.049, 19.767], [3.701, 9.4, 21.508], [3.738, 4.152, 23.464], [8.947, 5.901, 21.509], [2.446, 5.901, 23.094], [3.898, 9.245, 15.758], [2.56, 4.1, 14.765], [8.941, 9.415, 19.392], [2.446, 9.401, 23.092], [1.284, 10.702, 17.128], [8.989, 0.655, 23.456], [8.987, 7.652, 23.467], [7.695, 9.401, 23.09], [10.086, 7.616, 19.824], [10.363, 0.653, 21.989], [6.547, 4.151, 23.515], [3.697, 5.901, 21.507], [7.697, 2.403, 23.086], [3.737, 7.651, 23.462], [5.113, 0.653, 21.991], [6.55, 0.654, 23.515], [1.297, 4.151, 23.521], [3.398, 5.997, 19.404], [7.695, 5.901, 23.092], [2.851, 0.679, 15.912], [5.996, 0.706, 17.886], [1.3, 0.653, 23.515], [1.297, 7.654, 23.525], [6.547, 7.653, 23.518], [7.001, 5.502, 18.133], [5.084, 9.325, 17.536], [9.925, 0.717, 19.904], [5.109, 4.152, 21.99], [8.949, 9.398, 21.507], [4.594, 6.158, 17.694], [3.87, 7.337, 15.314], [0.975, 2.404, 21.702], [5.11, 7.65, 21.991], [4.815, 1.197, 19.346], [3.8, 2.539, 15.506], [7.587, 0.427, 19.085], [2.019, 5.946, 17.24], [4.982, 4.174, 19.65], [9.128, 1.761, 16.102], [7.708, 5.554, 13.34], [1.833, 1.39, 18.58], [10.578, 2.017, 12.672], [10.545, 0.886, 15.572], [7.029, 8.187, 13.022], [6.669, 1.333, 14.316], [7.474, 8.654, 15.524], [6.093, 9.611, 15.085], [8.42, 2.86, 15.011], [3.586, 9.534, 13.756], [8.958, 8.936, 14.883], [7.575, 4.143, 20.108], [0.848, 4.128, 17.924], [1.728, 4.381, 12.757], [10.141, 10.392, 13.352], [1.96, 8.198, 11.168], [7.198, 4.632, 15.936]]}, "run_times": ["melt and quench of 2 cells with the learned potential PET-MAD, 64 runs (163 atoms): 2,409 to 5,309 s each on 4 vCPUs (AMD EPYC, Intel Xeon).", "r²SCAN relaxation, 127 runs (163 atoms): 123 to 1,104 s each on 16 vCPUs (AMD EPYC, Intel Xeon).", "HSE06 single point, 4 runs (163 atoms): 705 to 958 s each on 16 vCPUs (AMD EPYC, Intel Xeon)."]}